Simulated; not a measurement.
{"formula": "MgVCoRu", "space_group": "F-43m", "property": "magnetic ground state among collinear orders", "method": {"name": "r²SCAN", "program": "dft", "known_error": "On metals of V to Ni other than oxides and halides in our tests, it told rightly whether a magnet has a net moment or is an antiferromagnet in 82 of 96, made strong magnets' net moments 14% too large on average, and gave moments to 13 of 22 that have no magnetic order. Its competing phases and elements may have used any of our builds. Put on one zero, their energies agreed within 0.13 meV per atom in nine of ten, but about one magnetic run in fifty ended in another state."}, "notes": ["The moments are spins alone, and a site's is that within a sphere whose radius is about 0.4 of its atom's shortest bond.", "r²SCAN puts the magnetic metals Cr, Fe and Co too low in energy beside many of their compounds, so one that has been made can seem unstable, most of all where that element is among its competing phases.", "Plain r²SCAN's moments in the antiferromagnetic metals that we tested were about right where the measured ones are large, but 1 to 2 μB too high where those are about 2 μB or less. Plain r²SCAN also gives moments, small or large, to many metals that have no magnetic order."], "caution": "Some of these results are doubtful; see the notes after them.", "structure": {"cell": {"a": 5.919}, "sites": [["Mg", "4a", 0, 0, 0], ["V", "4b", 0.5, 0.5, 0.5], ["Co", "4c", 0.25, 0.25, 0.25], ["Ru", "4d", 0.75, 0.75, 0.75]], "relaxed_in": "r²SCAN", "starting_structure": "a calculated one from the Alexandria database"}, "values": {"magnetic_order": "antiferromagnetic", "kind_of_order_is_decided_in_this_method": true, "net_moment_μB_per_formula_unit": 0.0, "site_moments_μB": {"Co": [0.88, -0.88], "Ru": [0.1, -0.1]}, "list_of_orders": [{"order": "the ground state's order (spins opposed in 2/3 of the Co–Co pairs at 4.19 Å)", "energy_meV_per_magnetic_atom": -8.6}, {"order": "spins opposed in half of the Co–Co pairs at 4.19 Å", "energy_meV_per_magnetic_atom": -7.6}, {"order": "Co opposed to V (spins opposed in all of the Co–V pairs at 2.56 Å and none of the Co–Co pairs at 4.19 Å) (0.3 μB on V and 0.5 μB on Co)", "energy_meV_per_magnetic_atom": 0}]}, "ground_state": {"method": "r²SCAN", "program": "dft", "energy_above_hull_meV_per_atom": 104}, "notes_on_the_results": {"notes": ["By their coarse meshes of k-points, the list's energies can be several meV off.", "Spins are opposed in 2/3 of the Co–Co pairs at 4.19 Å and in none at 5.92 Å. The spins form alternating (100) layers, 3.0 Å apart.", "This is the lowest state found from nine collinear starts. The list's distances and energies, per Co, are from rougher runs with fewer k-points, on the structure relaxed from parallel spins. With the full k-points, and relaxed only where that promised a gain, this state lies 8.5 meV per Co below the state that parallel spins led to. Relaxing this order promised next to no gain, so its structure is the one to which the parallel start relaxed. Some spins of a parallel start turned over by themselves, so there is no relaxed parallel state to compare with. The list leaves out the state without moments, which lies at +5.3."]}}